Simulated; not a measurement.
{"formula": "MgPtGa2", "space_group": "Cmcm", "property": "orbital make-up of the electronic states", "method": {"name": "r²SCAN, with Löwdin's projections of the states", "program": "our DFT code", "known_error": "In our tests on 61 crystals, our DFT code and VASP agreed within 0.05 eV on a centre and 1 point on a share nine times in ten, but another choice of orbitals often changes a share by 10 to 60% of itself, and typically moves a centre by 0.1 eV, or by 0.3 for an early metal's d and 0.7 for a metal's p."}, "notes": ["Our DFT code projects the states on free atoms' orbitals, made orthogonal by Löwdin's method, and our own script averages over energy, so counts and shares are approximate.", "A shell's centre is the mean energy of the middle 80% of its filled states, over all its element's atoms, and its marks are the means around their 10% and 90% points. Its count includes its share of the bonds, so a formally empty shell has one too.", "Energies are from the Fermi level, and states are counted down to −12 eV, or −17 for Ga 4s and Ga 4p. A shell may have gaps between its marks, so its centre is a mean and needn't be a level. Weight in a distant band can pull a mark far out, and the centre too.", "Densities of states are of both spins, and are converged to about 5%, except beside narrow peaks and in dips. Those at the Fermi level are averaged over about 0.1 eV, so beside a steep edge they take in its tail.", "The rest of the states lies in shells that aren't named, such as most elements' outer s, or in no orbital, as between the atoms. Most metals' empty p shells aren't projected on, so their neighbours' counts and shares take in part of that weight.", "These states are calculated without spin–orbit coupling, which would split Pt 5d."], "structure": {"cell": {"a": 3.975, "b": 9.223, "c": 7.428}, "sites": [["Mg", "4c", 0, 0.0727, 0.25], ["Pt", "4c", 0, 0.7856, 0.25], ["Ga", "8f", 0, 0.361, 0.0479]], "relaxed_in": "r²SCAN", "starting_structure": "a calculated one from the Open Quantum Materials Database"}, "values": {"filled_shells": {"Pt 5d": {"electrons_per_atom": 9.1, "centre_eV": -4.05, "lower_mark_eV": -5.7, "upper_mark_eV": -2.4}, "Ga 4s": {"electrons_per_atom": 1.2, "centre_eV": -6.68, "lower_mark_eV": -9.8, "upper_mark_eV": -1.8}, "Ga 4p": {"electrons_per_atom": 2.4, "centre_eV": -3.74, "lower_mark_eV": -8.1, "upper_mark_eV": -0.6}}, "states_at_the_fermi_level_per_eV_per_atom": 0.32, "mean_states_per_eV_per_atom_in_ranges_from_the_fermi_level": {"−1.5 to 0 eV": 0.34, "−0.3 to 0 eV": 0.32, "0 to 0.3 eV": 0.29, "0 to 1.5 eV": 0.25}, "shares_at_the_fermi_level_percent": {"Ga 4p": 60, "Pt 5d": 14, "Ga 4s": 10, "the rest": 16}, "states_at_the_fermi_level_per_eV_per_atom_of_its_element": {"Pt 5d": 0.18, "Ga 4s": 0.062, "Ga 4p": 0.38}}, "ground_state": {"method": "r²SCAN", "program": "our DFT code", "energy_above_hull_meV_per_atom": 0, "magnetic_order": "none"}, "notes_on_the_results": {"notes": ["Within 1.5 eV of the Fermi level the density of states, per eV and atom and averaged over about 0.1 eV, is highest (0.38) at the lower end of that range. Within 1.5 eV of the Fermi level it is lowest (0.14) at the upper end of that range."]}, "run_times": {"this_property": ["Our DFT code, r²SCAN single point with density of states (8 atoms, 500 k-points, 2,916-point k-mesh for the density of states): 23 s on 16 vCPUs (AMD EPYC)."]}}